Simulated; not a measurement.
{"material": "amorphous SiO₂/largely crystalline HfO₂ with an oxide layer of 75% Ba and 25% Nb", "family": "dipole layers between amorphous silica and largely crystalline hafnia", "design": {"dopant": "Nb", "codopant": "Ba", "share": 75}, "added_cations_1e14_per_cm2": {"Ba": 5.44, "Nb": 1.81}, "method": "Learned potentials made this structure. NEP89 quenched the two films, and PET-MAD relaxed them, and then, with every mass set to 25 u, melted the middle of the stack at 5000 K, held it at 3200 K for 4.5 ps, cooled it to 1400 K in 9 ps and then to 100 K, and relaxed it. r²SCAN at 500 eV (PAW, Γ point, dipole correction) then relaxed it for up to 12 steps, towards 0.12 eV/Å. Atoms tagged 0 stayed where the potentials put them, and those tagged 2 moved as one body. The undoped stacks' and crystalline oxides' values were calculated beforehand in the DFT code, with the same PAW files. A threshold shift is the vacuum step of a blank, which is the same stack with a layer of HfO₂, less this stack's.", "check_against_measurements": "This method missed its check: for six elements, differences between mean shifts were 0.32 V off, where 0.25 was allowed and predicting no change gives 0.44. That supports a large change's direction, and not its size. The other quantities are unchecked. No measured shift was compared for Ba. No measured shift was compared for Nb.", "limits": "There is no silicon channel, gate metal or fixed charge, and the layer was put at the interface by hand. The potentials have no explicit long-range electrostatics. PET-MAD's energies favour large dipoles more than r²SCAN's do, so it probably exaggerates differences between layers. The slab's free faces can set its gap. The melt's height is fixed by an assumed volume for each oxide, which the added thickness mostly repeats.", "note": "This is one small glass. Its step scatters from glass to glass by 0.6 to 1.2 V, depending on the layer, so only the mean of many is a prediction. A state's shares are as the DFT code divides it among the atoms, and another division would give other shares.", "zero_of_the_shifts": "The blank only adds HfO₂ to HfO₂, which should shift nothing, yet its vacuum step lies 0.26 ± 0.05 V from that of the stack with no layer, for an unknown cause. So the zero of these shifts is unsure by about that much, and those from the blank were mostly more negative than the measured ones.", "threshold_shift_of_all_cells_V": {"mean": -1.18, "standard_error": 0.075, "cells": 127, "mean_from_the_stack_with_no_layer": -0.92}, "r2SCAN": {"vacuum_step_hafnia_less_silica_eV": -0.083, "slab_gap_eV": 3.48, "highest_filled_state_shares": {"O": 0.95, "Si": 0.0, "Hf": 0.05, "Ba": 0.0, "Nb": 0.0}, "lowest_empty_state_shares": {"O": 0.32, "Si": 0.02, "Hf": 0.04, "Ba": 0.01, "Nb": 0.61}, "threshold_shift_V": -1.561, "largest_force_left_eV_per_angstrom": 0.463, "dopants": {"Ba": {"effective_coordination_number": 6.34, "oxygen_bond_angstrom": 2.761, "share_of_its_oxygens_on_Si": 0.59, "share_of_its_oxygens_on_Hf": 0.53}, "Nb": {"effective_coordination_number": 4.46, "oxygen_bond_angstrom": 1.907, "share_of_its_oxygens_on_Si": 0.33, "share_of_its_oxygens_on_Hf": 0.56}}, "Si_O_Si_bridges": 42, "oxygens_on_one_Si": 13, "O_O_bonds": 0}, "structure_from_the_learned_potentials": {"cell_angstrom": [10.5, 10.5, 30.0], "elements": "O O O O O O Si Si Si O O O Si O Si Si Si Si O O O O O Si O O O Si O O Si O O O Si O O O Si O O Si O O O O O Si Si O Si O O O O O Si O O Si O Si O Si Si Si O O Si O O O O Hf Hf O Hf Hf O O Hf O O O Hf O O O O O O O Hf O Hf O O O O O Hf Hf O O O Hf Hf Hf O Hf O Hf O O O Hf O Hf O O O O O Hf O O O O O Hf O O Hf O Hf O O O Hf O O Hf Hf O Ba Ba Nb O Ba O Ba O O O Nb O Ba Ba O O O O O", "tags": "1100110000001101000110000111010110110110110000010000101110000101010101111222211212222121212221212122212221121111211212122121111222121111111122121111111111111111111", "positions_angstrom": [[2.204, 4.368, 13.594], [2.53, 4.849, 10.281], [2.245, 6.961, 6.147], [9.739, 0.756, 5.36], [9.031, 8.491, 13.233], [7.134, 10.137, 10.307], [4.377, 3.445, 6.928], [8.325, 4.834, 6.709], [2.793, 5.748, 7.075], [3.972, 4.904, 6.296], [1.731, 2.239, 8.998], [9.006, 8.667, 5.688], [5.096, 3.187, 14.024], [4.858, 8.585, 12.725], [6.05, 4.673, 8.936], [9.627, 8.858, 14.685], [5.438, 9.182, 6.764], [8.047, 7.608, 6.485], [8.058, 1.578, 7.131], [1.734, 2.668, 11.607], [3.432, 7.45, 10.821], [2.16, 9.079, 7.898], [0.265, 2.458, 6.937], [9.608, 6.411, 8.72], [4.755, 3.789, 8.488], [7.367, 4.195, 9.859], [3.404, 9.272, 14.928], [3.744, 9.003, 11.55], [3.973, 8.956, 6.089], [9.008, 3.983, 14.29], [6.451, 1.424, 7.009], [8.149, 5.234, 12.172], [3.366, 6.821, 13.901], [10.213, 9.863, 7.567], [8.78, 4.462, 10.749], [10.388, 3.877, 10.174], [1.187, 9.284, 5.49], [5.258, 5.752, 9.924], [2.464, 2.818, 13.059], [9.506, 5.06, 7.821], [9.265, 6.077, 10.253], [3.142, 5.347, 14.571], [5.422, 9.258, 8.408], [1.712, 4.614, 7.547], [3.032, 2.526, 6.814], [6.487, 8.022, 6.358], [5.645, 2.652, 6.297], [3.619, 6.098, 9.915], [9.346, 2.083, 6.271], [3.34, 6.514, 8.388], [2.411, 8.58, 6.362], [6.914, 4.845, 7.555], [10.0, 10.416, 14.971], [8.411, 7.38, 8.094], [0.374, 9.408, 10.01], [4.618, 4.636, 14.583], [1.492, 3.488, 10.248], [0.404, 7.352, 8.491], [8.251, 6.157, 5.772], [1.647, 2.975, 7.569], [6.047, 0.08, 6.205], [4.308, 8.146, 14.256], [5.942, 1.275, 8.542], [8.052, 3.822, 13.015], [10.173, 9.781, 5.946], [5.767, 10.379, 9.524], [8.738, 3.546, 5.787], [4.496, 10.082, 10.564], [0.667, 8.96, 8.511], [4.082, 2.745, 12.823], [2.405, 9.448, 12.26], [1.96, 1.679, 14.076], [7.507, 2.592, 16.382], [2.151, 4.34, 23.107], [9.148, 4.334, 23.114], [0.399, 0.199, 22.816], [0.404, 6.924, 24.209], [7.532, 8.168, 20.377], [5.74, 9.17, 20.902], [7.402, 5.45, 22.829], [5.288, 0.165, 19.53], [7.402, 0.2, 22.823], [5.653, 5.78, 24.64], [0.383, 2.921, 22.625], [3.9, 1.671, 24.208], [3.522, 1.081, 20.056], [2.149, 0.531, 24.626], [8.692, 3.002, 11.741], [5.648, 2.968, 24.593], [4.556, 6.474, 19.786], [2.159, 8.224, 24.572], [3.918, 8.173, 22.62], [0.395, 1.672, 24.208], [1.787, 0.284, 16.691], [3.909, 6.926, 24.208], [6.368, 6.456, 17.375], [9.155, 8.221, 24.586], [9.08, 4.185, 21.002], [2.155, 5.784, 24.632], [2.142, 2.971, 24.575], [5.654, 9.586, 23.104], [0.411, 8.407, 20.466], [9.151, 0.526, 24.633], [3.903, 0.2, 22.814], [5.659, 8.222, 24.583], [7.449, 2.624, 20.44], [5.947, 1.262, 16.727], [5.654, 4.335, 23.116], [5.704, 4.144, 20.947], [2.333, 0.07, 18.662], [2.216, 3.774, 20.99], [5.762, 5.218, 18.995], [5.645, 0.526, 24.631], [9.188, 1.743, 20.179], [3.82, 9.13, 18.965], [7.398, 1.672, 24.216], [4.295, 0.811, 17.703], [9.15, 9.585, 23.106], [0.727, 9.312, 18.696], [9.157, 5.778, 24.637], [3.908, 2.922, 22.627], [1.82, 7.034, 20.091], [3.906, 5.448, 22.824], [1.657, 10.289, 14.839], [4.952, 2.151, 15.225], [6.822, 1.182, 18.622], [5.636, 7.775, 15.115], [9.141, 2.969, 24.591], [7.396, 2.919, 22.63], [2.152, 9.59, 23.1], [7.256, 6.256, 20.083], [0.4, 5.447, 22.823], [3.543, 7.915, 20.516], [2.095, 9.492, 21.008], [0.37, 2.967, 20.38], [1.196, 1.694, 19.06], [8.672, 8.18, 15.911], [5.763, 1.578, 20.889], [4.026, 2.956, 20.532], [4.395, 3.737, 18.684], [0.398, 8.171, 22.623], [7.406, 6.926, 24.215], [8.991, 5.304, 19.262], [7.408, 8.17, 22.625], [9.344, 0.903, 10.111], [7.206, 7.793, 11.686], [8.926, 3.74, 16.191], [9.125, 5.356, 17.126], [9.375, 0.474, 17.79], [0.271, 4.408, 19.028], [0.79, 7.549, 12.089], [7.083, 8.81, 18.481], [9.088, 9.325, 20.983], [9.507, 7.239, 19.484], [6.876, 8.113, 16.64], [7.477, 3.933, 18.857], [0.961, 6.952, 17.312], [2.451, 3.007, 16.954], [2.463, 5.414, 15.998], [0.685, 8.281, 14.781], [6.59, 3.318, 13.416], [10.32, 2.733, 16.6], [6.569, 10.002, 16.222]]}, "structure_after_r2SCAN": {"cell_angstrom": [10.5, 10.5, 30.0], "elements": "O O O O O O Si Si Si O O O Si O Si Si Si Si O O O O O Si O O O Si O O Si O O O Si O O O Si O O Si O O O O O Si Si O Si O O O O O Si O O Si O Si O Si Si Si O O Si O O O O Hf Hf O Hf Hf O O Hf O O O Hf O O O O O O O Hf O Hf O O O O O Hf Hf O O O Hf Hf Hf O Hf O Hf O O O Hf O Hf O O O O O Hf O O O O O Hf O O Hf O Hf O O O Hf O O Hf Hf O Ba Ba Nb O Ba O Ba O O O Nb O Ba Ba O O O O O", "tags": "1100110000001101000110000111010110110110110000010000101110000101010101111222211212222121212221212122212221121111211212122121111222121111111122121111111111111111111", "positions_angstrom": [[2.52, 4.137, 13.569], [2.593, 4.853, 10.304], [2.245, 6.961, 6.147], [9.739, 0.756, 5.36], [9.212, 8.365, 12.81], [7.101, 10.047, 10.371], [4.377, 3.445, 6.928], [8.325, 4.834, 6.709], [2.793, 5.748, 7.075], [3.972, 4.904, 6.296], [1.731, 2.239, 8.998], [9.006, 8.667, 5.688], [5.317, 2.866, 13.644], [4.931, 8.57, 12.556], [6.05, 4.673, 8.936], [9.851, 8.67, 14.269], [5.438, 9.182, 6.764], [8.047, 7.608, 6.485], [8.058, 1.578, 7.131], [1.726, 2.639, 11.553], [3.437, 7.486, 10.747], [2.16, 9.079, 7.898], [0.265, 2.458, 6.937], [9.608, 6.411, 8.72], [4.755, 3.789, 8.488], [7.366, 4.21, 9.855], [3.574, 8.907, 14.838], [3.771, 9.028, 11.466], [3.973, 8.956, 6.089], [9.153, 3.637, 14.172], [6.451, 1.424, 7.009], [8.246, 5.053, 12.168], [3.678, 6.563, 13.604], [10.213, 9.863, 7.567], [8.842, 4.407, 10.674], [10.506, 4.082, 10.152], [1.187, 9.284, 5.49], [5.281, 5.777, 9.908], [2.668, 2.647, 12.872], [9.506, 5.06, 7.821], [9.199, 6.093, 10.239], [3.624, 5.108, 14.352], [5.422, 9.258, 8.408], [1.712, 4.614, 7.547], [3.032, 2.526, 6.814], [6.487, 8.022, 6.358], [5.645, 2.652, 6.297], [3.645, 6.101, 9.9], [9.346, 2.083, 6.271], [3.34, 6.514, 8.388], [2.411, 8.58, 6.362], [6.914, 4.845, 7.555], [10.261, 10.249, 14.349], [8.411, 7.38, 8.094], [0.433, 9.317, 10.046], [5.073, 4.409, 14.094], [1.521, 3.482, 10.209], [0.404, 7.352, 8.491], [8.251, 6.157, 5.772], [1.647, 2.975, 7.569], [6.047, 0.08, 6.205], [4.52, 7.926, 14.036], [5.942, 1.275, 8.542], [8.218, 3.568, 12.887], [10.173, 9.781, 5.946], [5.792, 10.386, 9.526], [8.738, 3.546, 5.787], [4.444, 10.148, 10.504], [0.667, 8.96, 8.511], [4.24, 2.544, 12.441], [2.452, 9.411, 12.284], [2.167, 1.483, 13.846], [7.219, 2.776, 15.923], [2.654, 3.969, 22.648], [9.652, 3.962, 22.654], [0.903, -0.173, 22.356], [0.908, 6.552, 23.749], [8.013, 7.81, 19.965], [6.214, 8.8, 20.459], [7.906, 5.078, 22.369], [5.783, -0.206, 19.075], [7.906, -0.172, 22.363], [6.157, 5.408, 24.18], [0.887, 2.549, 22.165], [4.404, 1.299, 23.749], [4.027, 0.702, 19.638], [2.653, 0.159, 24.166], [8.874, 2.887, 11.535], [6.151, 2.597, 24.133], [5.005, 6.067, 19.335], [2.663, 7.852, 24.112], [4.422, 7.801, 22.161], [0.899, 1.3, 23.748], [2.015, 0.057, 16.307], [4.412, 6.554, 23.748], [6.758, 6.22, 16.93], [9.658, 7.849, 24.126], [9.564, 3.848, 20.542], [2.658, 5.412, 24.172], [2.646, 2.599, 24.115], [6.158, 9.214, 22.644], [0.918, 8.065, 20.039], [9.654, 0.154, 24.174], [4.407, -0.172, 22.354], [6.162, 7.85, 24.124], [7.894, 2.291, 19.965], [6.149, 1.08, 16.291], [6.157, 3.963, 22.657], [6.239, 3.765, 20.42], [2.803, -0.266, 18.224], [2.712, 3.402, 20.526], [6.202, 4.863, 18.492], [6.149, 0.154, 24.172], [9.626, 1.411, 19.747], [4.312, 8.767, 18.511], [7.902, 1.3, 23.756], [4.598, 0.466, 17.274], [9.653, 9.213, 22.647], [1.221, 8.935, 18.251], [9.661, 5.407, 24.178], [4.412, 2.55, 22.168], [2.303, 6.683, 19.65], [4.41, 5.076, 22.364], [1.928, 10.038, 14.442], [4.968, 1.833, 14.808], [7.189, 0.965, 18.11], [5.926, 7.562, 14.733], [9.645, 2.597, 24.132], [7.9, 2.547, 22.171], [2.656, 9.218, 22.641], [7.718, 5.913, 19.569], [0.904, 5.075, 22.363], [4.038, 7.551, 20.06], [2.602, 9.136, 20.546], [0.838, 2.634, 19.963], [1.655, 1.324, 18.702], [8.937, 8.039, 15.505], [6.282, 1.174, 20.459], [4.51, 2.576, 20.065], [4.88, 3.332, 18.205], [0.902, 7.8, 22.163], [7.91, 6.554, 23.755], [9.525, 5.023, 18.851], [7.912, 7.798, 22.166], [9.449, 0.302, 11.424], [7.145, 7.514, 11.556], [8.906, 3.531, 16.125], [9.586, 5.197, 16.757], [9.756, 0.019, 17.534], [0.779, 4.052, 18.57], [0.945, 7.192, 11.855], [7.465, 8.594, 18.1], [9.575, 8.997, 20.518], [9.972, 6.944, 19.084], [7.166, 7.93, 16.267], [8.072, 3.628, 18.263], [1.421, 6.704, 16.848], [2.477, 2.758, 16.592], [3.169, 5.202, 15.855], [0.859, 8.029, 14.406], [6.829, 2.812, 13.081], [10.164, 2.327, 16.45], [6.859, 9.809, 15.795]]}, "run_times": ["melt and quench of 2 cells with the learned potential PET-MAD, 64 runs (163 atoms): 2,901 to 10,385 s each on 4 vCPUs (AMD EPYC, Intel Xeon).", "r²SCAN relaxation, 127 runs (163 atoms): 127 to 1,508 s each on 16 vCPUs (AMD EPYC, Intel Xeon).", "HSE06 single point, 4 runs (163 atoms): 476 to 915 s each on 16 vCPUs (AMD EPYC, Intel Xeon)."]}